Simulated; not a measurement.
{"formula": "NaBaUCl6", "space_group": "P-31c", "property": "effective masses", "method": {"name": "r²SCAN+U without spin–orbit coupling or phonons, as the bare bands' conductivity masses, averaged over each edge's carriers at 300 K", "program": "The DFT code and BoltzTraP2 26.3.1"}, "notes": ["A carrier's mass is the harmonic mean over directions.", "The distance to the next band is the least at one k-point, among the states within 0.1 eV of the edge.", "A density-of-states mass is that of one band with both spins which would hold as many carriers.", "Spin–orbit coupling splits a degenerate valence top, and can make the holes' density-of-states mass lighter.", "The moments are held in their order, which a real crystal may have lost at 300 K. Another order, even of nearly the same energy, can halve or double a heavy mass.", "Values are capped at 50 mₑ. A heavier mass is only rough, and the interpolation's noise can make it far too light.", "These masses can depend strongly on the U, and with the same U two codes differed by a quarter in one of our tests. Real carriers in such a crystal may hop as small polarons, which are left out.", "In reality an actinide's 5f bands are much changed by spin–orbit coupling and by correlation, which are left out, so the figures for any edge that is made of them are only a rough guide.", "The remaining notes are on the crystal's structure and ground state.", "The ground state's moments on uranium are the spins alone, without the orbital moments that spin–orbit coupling brings. The real moments on uranium, and their order, may be quite different, or they may vanish.", "In our tests on UO₂, CeO₂ and CeF₃, the gap in r²SCAN+U was about 1 to 3 eV too narrow (against the measured gaps in Chen and Kaltsoyannis, J. Phys. Chem. C 126, 11426, 2022; Lukens et al., Chemical Science, 2023; and Itoh et al., Journal of Luminescence, 2009).", "With spin–orbit coupling a gap in r²SCAN+U is usually too narrow, so it needn't be nearer the real one than the gap without.", "r²SCAN+U can choose the wrong magnetic order, or give one to a crystal that really has none."], "caution": "Some of these results are doubtful; see the notes after them.", "structure": {"cell": {"a": 7.163, "c": 13.262}, "sites": [["Na", "2c", "1/3", "2/3", 0.25], ["Ba", "2b", 0, 0, 0], ["U", "2d", "2/3", "1/3", 0.25], ["Cl", "12i", 0.0025, 0.3558, 0.633]], "relaxed_in": "r²SCAN+U (U = 1 eV on uranium)", "starting_structure": "a calculated one from the Alexandria database"}, "values": {"electron_mass_mₑ": 7.2, "electron_masses_by_direction_mₑ": {"in the ab plane": 12, "along c": 4.0}, "electron_density_of_states_mass_mₑ": 6.1, "effective_density_of_conduction_states_at_300_K_per_cm3": 3.7e+20, "conduction_bottom_at": "M", "distance_to_the_next_conduction_band_of_its_spin_eV": 0.0, "distance_to_the_conduction_bottom_of_the_other_spin_eV": 0.45, "hole_mass_mₑ": "over 50", "hole_masses_by_direction_mₑ": {"in the ab plane": "over 50", "along c": "over 50"}, "hole_density_of_states_mass_mₑ": 38, "effective_density_of_valence_states_at_300_K_per_cm3": 5.9e+21, "valence_top_at": "Γ", "distance_to_the_next_valence_band_of_its_spin_eV": 0.0, "distance_to_the_valence_top_of_the_other_spin_eV": "over 3"}, "ground_state": {"method": "r²SCAN+U", "program": "dft", "energy_above_hull_meV_per_atom": 60, "magnetic_order": "ferromagnetic", "kind_of_order_is_decided_in_this_method": false}, "notes_on_the_results": {"notes": ["The valence band comes within 0.02 eV of its top at M too.", "Holes, whose edge lies at Γ: 760 mₑ in the ab plane and 360 along c, with a harmonic mean of 550. Their band comes within 0.02 eV of that edge at M, where the gap counts as direct. Their density-of-states mass, that of one band with both spins which would hold as many carriers as all their valleys do, is 38.0 mₑ. Two bands of one spin meet at the edge, to within 5 meV. The other spin's edge lies about 3.30 eV lower.", "A check of the slopes at some points suggests that the interpolation makes the holes about 11% too heavy.", "The remaining notes are on the crystal's structure and ground state.", "The magnetic order is undecided, since the lowest states are too close to rank with confidence. The spins lie 7.2 Å or more apart and hardly couple, so they would be paramagnetic at all but the lowest temperatures.", "The gap depends on the order: in r²SCAN+U and on the same k-points, another state, with opposed spins and no net moment, has a gap that is 0.08 eV wider."], "on_the_method": {"known_error": "We have no test on magnets or on bands as narrow as its electrons' and holes', whose masses depend strongly on the functional and the U, and whose real carriers often hop as small polarons."}}, "run_times": {"this_property": ["r²SCAN+U single point with band energies, 5 runs (18 atoms, 75 k-points, spin-polarised): from 34 s (bands at 24 k-points) to 6.0 min (bands at 320 k-points) on 16 vCPUs (Intel Xeon), summing to 12 min.", "BoltzTraP2, band interpolation and Boltzmann transport (18 atoms, 19 bands, 113 irreducible k-points): 5 s on 4 vCPUs (AMD EPYC).", "Together these used 3.3 vCPU-hours."]}}